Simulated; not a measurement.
{"formula": "MgZnSn2As4", "space_group": "I-4", "property": "spin–orbit splittings at the band edges", "method": {"name": "r²SCAN with spin–orbit coupling", "program": "dft", "known_error": "In our tests on 11 semiconductors with no atom heavier than tellurium, r²SCAN's split-off energies were typically 5% under the measured ones (in Carrier and Wei, arXiv:cond-mat/0403409), while its gaps are usually too narrow, and its spin splittings have had only one test against measurement (Sakano et al., arXiv:1205.3005)."}, "notes": ["The bands, and so the gap, were made self-consistent with spin–orbit coupling, with no atom moved."], "caution": "The crystal's structure or ground state is in some doubt; see the notes after the results.", "structure": {"cell": {"a": 5.942, "c": 11.85}, "sites": [["Mg", "2a", 0, 0, 0], ["Zn", "2c", 0, 0.5, 0.25], ["Sn", "2b", 0, 0, 0.5], ["Sn", "2d", 0, 0.5, 0.75], ["As", "8g", 0.2375, 0.2592, 0.1288]], "relaxed_in": "r²SCAN+rVV10", "starting_structure": "a calculated one from the Open Quantum Materials Database"}, "values": {"r²SCAN_gap_without_the_coupling_eV": 0.65, "r²SCAN_gap_with_the_coupling_eV": 0.57, "valence_top_at": "Γ", "conduction_bottom_at": "Γ", "valence_split_off_energy_eV": 0.3, "valence_spin_splitting_meV": 1, "valence_spin_splitting_coefficient_α_eV_Å": 0.1, "conduction_spin_splitting_meV": 0, "conduction_spin_splitting_coefficient_α_eV_Å": 0.09}, "ground_state": {"method": "r²SCAN+rVV10", "program": "dft", "energy_above_hull_meV_per_atom": 8, "magnetic_order": "none"}, "notes_on_the_results": {"notes": ["Without the coupling, the valence edge at Γ has three levels within 37 meV. With it, the second pair of levels there lies 23 meV lower than the first, and the third 318 meV lower. That fits one threefold level which the crystal field has split, with a split-off energy of 305 meV, though the levels' orbitals weren't examined.", "Without the coupling, the conduction edge isn't a threefold level that lies clear of the other bands, so it gets no split-off energy.", "Spins at the valence edge: the band's two branches lie within 1 meV of each other. Near Γ they part by 2αk, with a linear coefficient α of 0.10 eV Å across [0 0 1] and next to nothing along it. The spins turn the opposite way to k as k goes round the point, in Dresselhaus's pattern. Their component along any one axis makes up at most 50% of their squared length, with each direction of k weighted by its splitting squared.", "Spins at the conduction edge: the band's two branches lie within 1 meV of each other. Near Γ they part by 2αk, with a linear coefficient α of 0.09 eV Å across [0 0 1] and next to nothing along it. The spins turn the opposite way to k as k goes round the point, in Dresselhaus's pattern. Their component along any one axis makes up at most 50% of their squared length, with each direction of k weighted by its splitting squared.", "The remaining notes are on the crystal's structure and ground state.", "At its size, the gap in r²SCAN+rVV10 is typically 20 to 40% too narrow, by our tests, and can be under half the real one."]}, "run_times": {"this_property": ["r²SCAN single point, 2 runs (8 atoms): 12 s (4×4×4 k-mesh) and 13 s (200 k-points) on 4 vCPUs.", "r²SCAN single point with band energies, 2 runs (8 atoms, 128 k-points): 15 s (bands at 3 k-points) and 59 s (bands at 97 k-points) on 4 vCPUs (Intel Xeon).", "r²SCAN+SOC single point with band energies (8 atoms, 75 k-points, with a search for the band edges): 50 s on 16 vCPUs (AMD EPYC).", "Together these used 20 vCPU-minutes."]}}